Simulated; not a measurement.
{"formula": "Ni3Pt", "space_group": "Pm-3m", "property": "core-level shift in X-ray photoemission", "of": {"line": "Pt 4f", "reference": "platinum, in space group 225"}, "method": {"name": "r²SCAN without spin–orbit coupling, with a core electron lifted to the Fermi level on one atom in a supercell of 64 atoms, and the valence electrons relaxed (ΔSCF). Our own script subtracts the reference crystal's result", "program": "VASP 6.6.1", "known_error": "Our only tests on magnets were ten lines of Fe, Co, Ni, NiO, Co₃Sn₂S₂, CuBi₂O₄ and VN (to which r²SCAN gives moments), of which divalent Cu's lay 1.5 eV below the measured one, and the others from 0.7 below to 0.4 above, while in ionic oxides without moments most lines were about 1 eV too high."}, "notes": ["A positive shift is a higher binding energy than the reference's. The initial-state part is from the level's depth in the ground state, and the screening part is positive where the hole is screened less well than in the reference. Satellites, vibrations and surfaces are left out.", "The level's depth is from the crystal's own cell, and the screening part from two runs of the supercell with the same settings, with the hole and without. There the hole's atom is a species of its own, and the others may have softer PAW files.", "The reference was calculated at its measured structure.", "The remaining notes are on the crystal's structure and ground state.", "r²SCAN can give a metal moments that are too large, or that the real one lacks, and can choose the wrong order."], "structure": {"cell": {"a": 3.623}, "sites": [["Ni", "3c", 0, 0.5, 0.5], ["Pt", "1a", 0, 0, 0]], "relaxed_in": "r²SCAN", "starting_structure": "a calculated one from the Materials Project"}, "values": {"binding_energy_from_the_fermi_level_eV": 71.67, "binding_energy_shift_eV": 0.6, "initial_state_part_eV": 0.19, "screening_part_eV": 0.41, "counted_from": "the Fermi level", "reference_counted_from": "the Fermi level"}, "ground_state": {"method": "r²SCAN", "program": "our DFT code", "energy_above_hull_meV_per_atom": 0, "magnetic_order": "ferromagnetic"}, "notes_on_the_results": {"notes": ["The spins were started in the crystal's ferromagnetic order. The reference, platinum, is calculated with no moments allowed, so any shift includes what the moments themselves do. The calculated moment on Pt, if it is real, would split the line into a multiplet. That is left out, since the level is averaged over both spins, so a spectrum's tallest peak may lie elsewhere."]}, "run_times": {"this_property": ["VASP, r²SCAN ground state with its core levels, 2 runs: 17 s (1 atom, 24×24×24 k-mesh) and 2.3 min (4 atoms, 4,394 k-points, spin-polarised) on 16 vCPUs.", "VASP, r²SCAN ΔSCF core-level binding energy from a ground state and a core-hole run, 2 runs: 4.8 min (27 atoms, 4×4×4 k-mesh) and 34 min (64 atoms, 3×3×3 k-mesh, spin-polarised) on 16 vCPUs.", "Together these used 11 vCPU-hours.", "Its runs, timed or not, include those on its reference."]}}